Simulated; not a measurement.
{"formula": "InHfF5", "space_group": "Immm", "property": "band gap", "method": {"name": "HSE06, without phonons or spin–orbit coupling, but for the values that name the coupling", "program": "dft"}, "notes": ["The change that spin–orbit coupling makes to the gap is from HSE06 made self-consistent with it.", "Coordinates of k are in the reciprocal axes of the conventional cell."], "values": {"band_gap_eV": 5.13, "gap_type": "indirect", "valence_top_at": "zone-boundary point k = (0.5, 0.5, 0.5)", "conduction_bottom_at": "zone-boundary point k = (0, 0.5, 0.5)", "least_direct_gap_eV": 5.41, "least_direct_gap_at": "zone-boundary point k = (0.5, 0, 0.5)", "band_gap_with_spin_orbit_eV": 5.11, "least_direct_gap_with_spin_orbit_eV": 5.38}, "structure": {"cell": {"a": 4.187, "b": 6.394, "c": 8.571}, "sites": [["In", "2a", 0, 0, 0], ["Hf", "2c", 0.5, 0.5, 0], ["F", "2d", 0.5, 0, 0.5], ["F", "8l", 0, 0.2268, 0.345]], "relaxed_in": "r²SCAN+rVV10", "starting_structure": "a calculated one from the Alexandria database"}, "ground_state": {"method": "r²SCAN+rVV10", "program": "dft", "energy_above_hull_meV_per_atom": 176, "band_gap_eV": 4.44, "band_gap_with_spin_orbit_eV": 4.41, "magnetic_order": "none"}, "notes_on_the_results": {"notes": ["The remaining notes are on the crystal's structure and ground state.", "Another structure of this formula, one built by analogy with a form of TlZrF₅, in space group P2_1/c, lies 161 meV per atom below the crystal."], "on_the_method": {"known_error": "In our tests on ten ionic halides to which it gave 4 to 6 eV, HSE06 was 1.1 to 2.6 eV narrower than the measured band gap."}}, "run_times": {"this_property": ["HSE06 single point with band energies, 2 runs (7 atoms, 45 k-points): 7 s (bands at 6 k-points) and 9 s (bands at 3 k-points) on 16 vCPUs (AMD EPYC).", "HSE06+SOC single point with band energies (7 atoms, 45 k-points, bands at 3 k-points): 36 s on 16 vCPUs (AMD EPYC).", "Together these used 14 vCPU-minutes."]}}